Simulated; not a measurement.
{"formula": "NaTl2MnCl6", "space_group": "I4/m", "property": "magnetic ground state among collinear orders", "method": {"name": "r²SCAN+U+rVV10 (U = 1.7 eV on Mn)", "program": "dft", "known_error": "On oxides and halides with a U in our tests, it told rightly whether a magnet has a net moment or is an antiferromagnet in 158 of 184, missed measured ordered moments by 0.3 μB on average, and gave an order to 10 of 11 that really have none. Its competing phases and elements may have used any of our builds. Put on one zero, their energies agreed within 0.13 meV per atom in nine of ten, but about one magnetic run in fifty ended in another state."}, "notes": ["The moments are spins alone, and a site's is that within a sphere whose radius is about 0.4 of its atom's shortest bond.", "A label such as Cl2 counts that element's sites, in the structure's order.", "The values with spin–orbit coupling rest on a further run, with no atom moved and the spins started along c. All the others leave it out.", "In our tests on five chlorides and bromides, the gap in r²SCAN with a U was up to 1.5 eV too narrow."], "caution": "Some of these results are doubtful; see the notes after them.", "structure": {"cell": {"a": 6.866, "c": 10.667}, "sites": [["Na", "2a", 0, 0, 0], ["Tl", "4d", 0, 0.5, 0.25], ["Mn", "2b", 0, 0, 0.5], ["Cl", "4e", 0, 0, 0.255], ["Cl", "8h", 0.2135, 0.3267, 0]], "relaxed_in": "r²SCAN+U+rVV10 (U = 1.7 eV on Mn)", "starting_structure": "a calculated one from the Alexandria database"}, "values": {"magnetic_order": "ferromagnetic", "kind_of_order_is_decided_in_this_method": true, "net_moment_μB_per_formula_unit": 4.0, "magnetisation_T": 0.19, "site_moments_μB": {"Mn": 3.74, "Cl2": -0.04, "Cl1": 0.04}, "with_spin_orbit": {"sizes_of_spin_moments_μB": {"Mn": 3.74}, "net_spin_moment_μB_per_formula_unit": 4.0}, "without_it_on_the_same_k_points": {"sizes_of_spin_moments_μB": {"Mn": 3.74}, "net_spin_moment_μB_per_formula_unit": 4.0}, "list_of_orders": [{"order": "parallel spins", "energy_meV_per_magnetic_atom": 0}, {"order": "spins opposed in half of the Mn–Mn pairs at 6.87 Å and half at 7.21 Å", "energy_meV_per_magnetic_atom": 3.0}, {"order": "spins opposed in 3/4 of the Mn–Mn pairs at 6.87 Å and half at 7.21 Å", "energy_meV_per_magnetic_atom": 3.4}, {"order": "spins opposed in all of the Mn–Mn pairs at 6.87 Å and half at 7.21 Å", "energy_meV_per_magnetic_atom": 3.7}]}, "ground_state": {"method": "r²SCAN+U+rVV10", "program": "dft", "energy_above_hull_meV_per_atom": 49}, "notes_on_the_results": {"notes": ["By their coarse meshes of k-points, the list's energies can be several meV off.", "The crystal's relaxation began in space group P-1 with 10 atoms in the primitive cell, and ended within 0.03 Å of the higher symmetry of space group I4/m.", "This is the lowest state found from five collinear starts. The list's distances and energies, per Mn, are from rougher runs with fewer k-points, on the structure relaxed from parallel spins. With the two compared states relaxed and with the full k-points, the best other state lies 2.9 meV per Mn higher. The list leaves out further states, from +4.5 up.", "The electrons with a U may settle in several states, and this is the lowest that a search found in this cell."]}}